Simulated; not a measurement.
{"material": "Pm-3m TiIr₃(100) on Pm-3m BaMoO₃(100)", "family": "joints between two conductors", "design": {"substrate": "BaMoO3", "film": "TiIr3", "fit": 1}, "method": "One abrupt interface between two stoichiometric slabs in vacuum, at 0 K, with the film strained to the substrate. Indices are on the axes of each space group's standard setting. Each crystal was relaxed beforehand in r²SCAN+rVV10 in VASP. The learned potential PET-MAD ranked its faces and endings, and with D3 chose the arrangement, and but for magnetic metals and some other magnets set the film's thinning and inner displacements and each slab's far face, which DFT holds as they are. r²SCAN+rVV10 in our DFT code (PAW, 480 eV, dipole correction) relaxed up to 6 Å on each side of the interface, and the same atoms of each slab alone, for up to three pairs of endings. The values are those of the pair with the highest work of separation less the cost of its two cuts, which is the potential's less what the bare slabs gain in DFT.", "check_against_measurements": {"summary": "The works were compared with published values for 30 pairs. The 6 pairs of solid elements, whose values rest on estimated surface energies, were 0.27 J/m² off (root mean square), but the 24 of a metal on a carbide, nitride or boride, mostly measured as liquid drops and then raised by 28% (the median by which the solid metals' calculated surface energies exceed their liquids' measured surface tensions), were 1.3 J/m² too high on average, and their differences hardly beat predicting none (1.15 against 1.26 J/m²). The work functions of 41 faces, nearly all of elements, were 0.31 eV off, and 0.11 eV too low on average. Works between other compounds, and the distance, are unchecked. About a fifth of the library was added after this comparison: most of its magnets, ordered alloys and semimetals, every crystal of over 24 atoms, and those with Pr, Nd or a noble gas.", "properties": {"work of separation": {"bar": "missed, with an error in a change of 1.18 J/m², against a bar of 0.45 and 1.44 for predicting no change", "least_change_taken_as_resolved": "1.45 J/m²"}, "contact potential": {"bar": "missed, with an error in a change of 0.41 eV, against a bar of 0.30 and 0.82 for predicting no change", "least_change_taken_as_resolved": "0.45 eV"}}}, "warnings": ["Nothing tests how far the two crystals would react in time, or whether this interface could be grown. Other faces, endings or oxygen contents can give very different values."], "substrate": {"formula": "BaMoO3", "space_group": "Pm-3m", "lattice_lengths_A": [4.03, 4.03, 4.03], "face": "(100)", "cells_in_the_ending": 1, "outer_planes_before_relaxing": "MoO₂, BaO at 2.0 Å", "on_the_relaxed_bare_face": "each element's outermost atom lies at a depth of 0.0 Å for O, 0.1 Å for Mo and 1.9 Å for Ba", "bare_work_function_eV": 3.25}, "film": {"formula": "TiIr3", "space_group": "Pm-3m", "lattice_lengths_A": [3.841, 3.841, 3.841], "face": "(100)", "cells_in_the_ending": 1, "outer_planes_before_relaxing": "TiIr, Ir₂ at 1.9 Å", "on_the_relaxed_bare_face": "each element's outermost atom lies at a depth of 0.0 Å for Ir and 0.1 Å for Ti", "note": "The lattice lengths are the unstrained crystal's, and the bare levels the strained film's.", "bare_work_function_eV": 4.95}, "fit": "1 cell of TiIr₃(100) on 1 of BaMoO₃(100), with [001] along [010], in 16.2 Å² and 27 atoms; the film is strained by +4.9% and +4.9% in the plane and −3.9% along its normal", "values": {"work_of_separation_J_per_m2": 4.25, "shortest_distance_across_A": 2.02, "contact_potential_eV": 1.7}, "standard_errors": {}, "definitions": {"work_of_separation_J_per_m2": "The energy to part the interface into two relaxed slabs, with the film still strained.", "shortest_distance_across_A": "The shortest distance between an atom of the substrate and one of the film.", "contact_potential_eV": "The film's work function less the substrate's, on the bare faces that join."}, "search": ["the learned potential PET-MAD, with D3's dispersion, relaxed 32 placings of 4 pairs of endings, and has a work of separation of 4.38 J/m² for this one", "BaMoO₃ ends, before relaxing and in one cell of its face, in MoO₂, BaO at 2.0 Å", "TiIr₃ ends, before relaxing and in one cell of its face, in TiIr, Ir₂ at 1.9 Å"], "other_endings": ["in the same DFT with TiIr₃ ending in Ir₂, TiIr at 1.9 Å, which ranks 0.77 J/m² behind: contact potential +1.93 eV and work of separation 3.56 J/m², with a bare work function of 5.18 eV for TiIr₃ and Ir–O nearest across (its joined cell's furthest atom, of Mo, moved 0.13 Å)"], "bonding": "shortest distance across 2.02 Å (Ir–O, the film's atom first); contacts within 1.17 times their covalent radii and 0.7 Å of both atoms' shortest: Ir–O 6.2 per nm² at 2.02 Å, Ti–O 6.2 per nm² at 2.05 Å", "structure": {"cell_A": [[4.03, 0.0, 0.0], [0.0, 4.03, 0.0], [0.0, 0.0, 34.56]], "symbols": "Ba O Mo O O Ba O Mo O O Ba O Mo O O Ir Ir Ti Ir Ir Ir Ti Ir Ir Ir Ti Ir", "substrate_atoms": 15, "positions_from_the_learned_potential_A": [[0.0, 4.03, 6.8], [2.02, 2.01, 6.72], [2.01, 2.01, 8.73], [0.0, 2.01, 8.71], [2.02, 4.03, 8.71], [4.03, 4.03, 10.77], [2.02, 2.02, 10.77], [2.01, 2.01, 12.77], [0.0, 2.01, 12.77], [2.02, 4.03, 12.77], [4.03, 4.03, 14.81], [2.02, 2.02, 14.77], [2.01, 2.02, 16.88], [4.03, 2.01, 16.72], [2.01, 0.0, 16.83], [0.0, 0.0, 27.84], [2.01, 2.02, 27.84], [2.02, 0.01, 26.17], [4.02, 2.02, 26.18], [4.03, 0.01, 24.27], [2.01, 2.02, 24.27], [2.01, 0.01, 22.5], [4.03, 2.02, 22.44], [4.03, 0.0, 20.56], [2.01, 2.02, 20.59], [2.01, 0.0, 18.86], [0.0, 2.02, 18.73]], "relaxed_positions_A": [[0.0, 4.03, 6.8], [2.02, 2.01, 6.72], [2.01, 2.01, 8.73], [0.0, 2.01, 8.71], [2.02, 4.03, 8.71], [4.03, 4.03, 10.77], [2.02, 2.02, 10.77], [2.01, 2.01, 12.79], [-0.0, 2.01, 12.79], [2.01, 4.03, 12.79], [4.03, 4.03, 14.86], [2.01, 2.01, 14.83], [2.01, 2.02, 16.91], [4.03, 2.01, 16.75], [2.01, -0.0, 16.87], [0.01, -0.0, 27.83], [2.01, 2.02, 27.83], [2.02, 0.01, 26.16], [4.03, 2.01, 26.17], [4.03, -0.0, 24.26], [2.01, 2.02, 24.26], [2.01, 0.0, 22.51], [4.03, 2.02, 22.5], [4.03, 0.0, 20.58], [2.01, 2.01, 20.6], [2.01, -0.0, 18.92], [-0.0, 2.01, 18.77]], "largest_force_eV_per_A": 0.046}, "run_times": ["structure search with the learned potential PET-MAD and D3 (27 atoms): 114 s on 16 vCPUs (AMD EPYC).", "r²SCAN+rVV10 relaxation of a slab in our DFT code, 3 runs (15 to 27 atoms): 93 to 145 s each on 16 vCPUs (AMD EPYC).", "r²SCAN+rVV10 single point of a slab in our DFT code, 3 runs (15 to 27 atoms): 99 to 206 s each on 16 vCPUs (AMD EPYC, Intel Xeon).", "r²SCAN+rVV10 relaxation of a slab in our DFT code, 2 runs (12 atoms): 22 to 32 s each on 16 vCPUs (AMD EPYC, Intel Xeon).", "r²SCAN+rVV10 single point of a slab in our DFT code, 2 runs (12 atoms): 12 to 22 s each on 16 vCPUs (AMD EPYC)."]}